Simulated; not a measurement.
{"formula": "FrCuPuSe3", "space_group": "Cmcm", "property": "refractive index and optical absorption", "method": {"name": "r²SCAN+rVV10 by independent particles, moved to HSE06's gap, without excitons, local fields, phonons or spin–orbit coupling", "program": "dft", "known_error": "We have no test on magnets, and in our tests on 54 other crystals with direct gaps over 1.2 eV, it missed the refractive index measured below the gap by 3% on average."}, "notes": ["Spin–orbit coupling, which is left out, splits a partly filled f shell, and may change the gap and this spectrum markedly.", "The onsets share the error of HSE06's gap. We have no test on such magnets, and in our tests on four magnetic dioxides of actinides HSE06 missed the measured gap by 0.3 eV on average.", "The remaining notes are on the crystal's structure and ground state.", "Nearly all the compounds of Fr from which the hull is built are copies of like elements' compounds, so a missing competing phase is likelier than usual.", "A partly filled 5f shell has several states in r²SCAN, and a calculation can end in one that is up to 0.1 eV per atom above the lowest, with another gap and another ranking of the magnetic orders.", "r²SCAN puts the filled 5f levels of plutonium too high and the empty ones too low, so the real gap may be much wider than r²SCAN's.", "r²SCAN+rVV10 can choose the wrong magnetic order, or give one to a crystal that really has none."], "caution": "Some of these results are doubtful; see the notes after them.", "values": {"refractive_index_at_long_wavelengths": 2.81, "electronic_permittivity": 8.02, "refractive_index_at_589_nm": 2.16, "refractive_index_at_589_nm_by_polarisation": {"along a": 2.48, "along b": 2.53, "along c": 1.48}, "birefringence_at_long_wavelengths": 0.808, "birefringence_at_589_nm": 1.052, "abbe_number": null, "onset_of_direct_absorption_at_1_per_μm_eV": 1.29, "onset_above_band_gap_eV": 0.32, "onset_of_direct_absorption_at_10_per_μm_eV": 1.54, "direct_absorption_at_589_nm_per_μm": 28, "efficiency_of_an_ideal_solar_cell_0.5_μm_thick_by_direct_absorption_percent": 22.6}, "structure": {"cell": {"a": 4.148, "b": 15.961, "c": 10.701}, "sites": [["Fr", "4c", 0, 0.2584, 0.25], ["Cu", "4c", 0, 0.5349, 0.25], ["Pu", "4a", 0, 0, 0], ["Se", "4c", 0, 0.9469, 0.25], ["Se", "8f", 0, 0.3857, 0.5581]], "relaxed_in": "r²SCAN+rVV10", "starting_structure": "a guess, made by putting other elements into another crystal's structure, with its cell estimated from like compounds, by learned potentials and a fit to DFT's volumes"}, "ground_state": {"method": "r²SCAN+rVV10", "program": "dft", "energy_above_hull_meV_per_atom": 0, "magnetic_order": "antiferromagnetic", "kind_of_order_is_decided_in_this_method": false}, "notes_on_the_results": {"notes": ["Every transition is moved up by 0.77 eV, which makes the least direct gap 1.17 eV, as in HSE06. The band gap in HSE06 is 0.97 eV, and without phonons nothing is absorbed between the two.", "The transition across r²SCAN+rVV10's least direct gap is forbidden or nearly so: its Kane energy 2|p|²/m is under 0.01 eV. No transition at that point up to 3.0 eV higher has a mean Kane energy of 1 eV.", "Some polarisation reaches 1 per μm at 1.28 eV, and at 1.64 eV all of them do, a spread of 0.37 eV. By axis, it is first reached at 1.28 eV along a, 1.64 eV along b and 1.31 eV along c.", "Up to 8 eV, the mean ε₂, smoothed by 0.1 eV, has peaks of 9.6 at 1.8 eV and 5.4 at 5.3 eV.", "Light of 589 nm lies above the direct gap, so the index there is the real part of a complex one, which we haven't tested and which can change fast with the wavelength. The mean index doesn't rise from 656 nm to 486, where it is 2.70 and 2.13, so it has no Abbe number.", "The mean indices, the absorption, its onsets and the efficiency are from n and k averaged over the three principal polarisations, whose permittivities are the eigenvalues of the complex tensor. The electronic permittivity is the mean of those eigenvalues in the static limit, and so needn't be the mean index squared. At 589 nm the three polarisations have indices of 1.48, 2.48 and 2.53, and coefficients 4πk/λ of 55, 26 and 2.9 per μm. Where the polarisations differ much, a real film or powder can be far from their mean, depending on its grains' size and orientation. Strong transitions at lower photon energies push at least one polarisation's ε₁ near or below zero there. Local fields and those transitions' lifetimes would move and weaken that resonance, so the values at this wavelength are only rough.", "Sunlight (AM1.5G) offers 49.8 mA/cm² above the band gap of 0.97 eV, of which a film 500 nm thick on a mirror, with no reflection at its front, absorbs 36.4 by direct transitions. With only the radiative loss of a perfect absorber with that gap, a film's efficiency would be 22.6%. That is as uncertain as the absorption near the edge.", "The shift exceeds the gap that it corrects, so the strength of the absorption near the edge is uncertain. Where that absorption is strong, the index is uncertain too, even at long wavelengths. In a magnet one shift for all transitions is crude, and those within an ion's own shell, which colour many such crystals, are missing. With Pu, spin–orbit coupling could lower the edge by anything from almost nothing to about 1.2 eV, and no value from this spectrum is corrected for that. If p, d or f levels of Pu form a band edge, spin–orbit coupling mixes them, which can brighten a weak or forbidden transition, though not one that parity forbids, and can shrink the spread between polarisations. r²SCAN+rVV10 misplaces the f levels of Pu, so the transitions from or to them are unreliable.", "The remaining notes are on the crystal's structure and ground state.", "The ground state's moments on plutonium are the spins alone, without the orbital moments that spin–orbit coupling brings. The real moments on plutonium, and their order, may be quite different, or they may vanish.", "The magnetic order is undecided, since the lowest states are too close to rank with confidence.", "The ground state's band edges weren't searched for again with spin–orbit coupling, so its gap with that may be too wide."]}, "run_times": {"this_property": ["HSE06 single point with band energies, 2 runs (24 atoms, 6 k-points, bands at 3 k-points, spin-polarised): 19 to 21 min each on 32 vCPUs (Intel Xeon).", "PBEsol+U single point, 2 runs (24 atoms, 6 k-points, spin-polarised): 1.8 to 5.5 min each on 4 vCPUs (Intel Xeon).", "PBEsol+U search for the lowest filling of the orbitals (24 atoms, 6 k-points, spin-polarised, light settings): 3.1 min on 16 vCPUs (Intel Xeon).", "r²SCAN+rVV10 single point with independent-particle optics, 2 runs (24 atoms, 60 k-points, spin-polarised): 80 s (1 k-point for the optics, 79 empty bands) and 87 min (172 empty bands, k·p interpolation between the k-points) on 16 vCPUs.", "Together these used 46 vCPU-hours."]}}